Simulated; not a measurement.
{"formula": "Pb2UTeO8", "space_group": "P2_1/c", "property": "lattice thermal conductivity", "of": {"temperature_K": 300}, "method": {"name": "the phonons' Boltzmann equation with three-phonon, four-phonon and isotope scattering, and wave-like tunnelling between branches, on forces from r²SCAN", "program": "The DFT code, phono3py 4.13 and FourPhonon 1.3, with our own scripts for the force constants", "known_error": "In our test of r²SCAN near 300 K on 44 crystals that are bonded in three dimensions, it lay typically 13% above single crystals' measured values and 50% above polycrystals', and one in ten was off by a factor of 2."}, "notes": ["The conductivity is a mean over directions, for the perfect lattice as it is at 0 K, whether or not that survives to this temperature.", "The force constants were fitted to the forces in 70 randomly displaced supercells, with Born charges found by perturbation theory with r²SCAN.", "The strongest bonds set the cubic forces' share, which says little of a loosely held atom.", "The carriers' medians are weighted by the heat that each mode carries, and that of the free path needn't be the product of the other two. These medians follow whichever modes still carry the heat, so more scattering can raise them.", "Branches are counted from the lowest at each wavevector.", "The phonons' mesh has 315 wavevectors, and a listed mode's share of the heat is that of all its equivalent wavevectors together. The modes nearest Γ also stand for the longer waves that the mesh misses, so their shares, and those of the lowest frequencies, depend on the mesh.", "Tunnelling between branches is in the conductivity, and is left out of the shares of the heat and of the medians.", "Wavevectors q are in the reciprocal axes of the conventional cell.", "The vibrations are calculated without spin–orbit coupling, which can shift them with such heavy atoms.", "The remaining notes are on the crystal's structure and ground state.", "Where empty 5f levels set the gap, that in r²SCAN can be far narrower than a hybrid functional's, and we haven't tested it against measurement.", "With spin–orbit coupling a gap in r²SCAN is usually too narrow, so it needn't be nearer the real one than the gap without."], "values": {"conductivity_W_per_m_K": 2.2, "conductivity_by_axis_W_per_m_K": {"a": 2.1, "b": 2.3, "c": 2.3}, "isotopically_pure_conductivity_W_per_m_K": 2.2, "conductivity_in_100_nm_grains_W_per_m_K": 1.8, "conductivity_by_axis_within_one_100_nm_grain_W_per_m_K": {"a": 1.7, "b": 1.8, "c": 1.9}, "frequency_below_which_heat_is_carried_in_100_nm_grains_cm-1": {"50%": 52, "90%": 289}, "percent_of_heat_by_the_lowest_three_branches_in_100_nm_grains": 49, "lattice_thermal_diffusivity_mm2_per_s": 1.0, "isochoric_heat_capacity_MJ_per_m3_K": 2.23, "heat_carriers": {"median_free_path_nm": 18, "median_speed_km_per_s": 1.8, "median_lifetime_ps": 11, "percent_of_heat_capacity_that_carries_half_the_heat": 1.2}, "frequency_below_which_heat_is_carried_cm-1": {"50%": 41, "90%": 233}, "percent_of_heat_by_frequency_cm-1": {"0 to 50": 60, "50 to 100": 15, "100 to 150": 10, "150 to 200": 4, "200 to 250": 2, "250 to 300": 2, "300 to 350": 1, "350 to 400": 1, "400 to 450": 1, "over 450": 5}, "percent_of_heat_by_branch": {"1": 21, "2": 22, "3": 16, "4": 2, "5": 1, "6": 1, "7 to 72": 38}, "modes_that_carry_the_most_heat": [{"branch": 3, "at": "q = (1/9, 0, 0)", "equivalent_wavevectors": 2, "frequency_cm-1": 24, "speed_km_per_s": 3.6, "lifetime_ps": 30, "percent_of_heat": 2.4}, {"branch": 3, "at": "q = (0, 1/7, 0)", "equivalent_wavevectors": 2, "frequency_cm-1": 27, "speed_km_per_s": 3.9, "lifetime_ps": 27, "percent_of_heat": 2.3}, {"branch": 2, "at": "q = (1/9, 1/7, 0)", "equivalent_wavevectors": 4, "frequency_cm-1": 23, "speed_km_per_s": 2.3, "lifetime_ps": 39, "percent_of_heat": 2.3}, {"branch": 2, "at": "q = (0, 1/7, 1/5)", "equivalent_wavevectors": 4, "frequency_cm-1": 28, "speed_km_per_s": 2.5, "lifetime_ps": 25, "percent_of_heat": 2.1}, {"branch": 3, "at": "q = (0, 0, 1/5)", "equivalent_wavevectors": 2, "frequency_cm-1": 36, "speed_km_per_s": 3.3, "lifetime_ps": 21, "percent_of_heat": 2.0}, {"branch": 1, "at": "q = (0, 1/7, 0)", "equivalent_wavevectors": 2, "frequency_cm-1": 12, "speed_km_per_s": 1.9, "lifetime_ps": 98, "percent_of_heat": 1.9}, {"branch": 3, "at": "q = (1/9, 1/7, 0)", "equivalent_wavevectors": 4, "frequency_cm-1": 33, "speed_km_per_s": 3.2, "lifetime_ps": 16, "percent_of_heat": 1.8}, {"branch": 1, "at": "q = (1/9, 1/7, 0)", "equivalent_wavevectors": 4, "frequency_cm-1": 17, "speed_km_per_s": 1.9, "lifetime_ps": 44, "percent_of_heat": 1.7}], "heat_capacity_weighted_anharmonic_linewidth_percent_of_frequency": 2.6, "cubic_forces_at_classical_thermal_displacements_percent_of_harmonic": 15, "four_phonon_percent_of_heat_carrying_phonons_scattering": 9, "tunnelling_percent_of_conductivity": 13}, "structure": {"cell": {"a": 5.769, "b": 7.809, "c": 7.965, "beta": 90.81}, "sites": [["Pb", "4e", 0.4951, 0.1657, 0.6856], ["U", "2a", 0, 0, 0], ["Te", "2c", 0, 0, 0.5], ["O", "4e", 0.1097, 0.0274, 0.7317], ["O", "4e", 0.1296, 0.7304, 0.9961], ["O", "4e", 0.2949, 0.0662, 0.0659], ["O", "4e", 0.297, 0.0826, 0.4344]], "relaxed_in": "r²SCAN", "starting_structure": "a measured one from the Crystallography Open Database"}, "ground_state": {"method": "r²SCAN", "program": "dft", "energy_above_hull_meV_per_atom": 0, "magnetic_order": "none"}, "notes_on_the_results": {"notes": ["The conductivity would be 9% higher without four-phonon scattering, and unchanged in the relaxation-time approximation.", "Our own correction for the longest sound waves, which phono3py's mesh samples poorly, gives 11% of the conductivity.", "The grains' walls are taken to scatter every phonon. The conductivity in grains includes 0.29 W/(m K) of tunnelling, which was calculated again with the walls' scattering added to the modes' widths. The values by axis within one grain include tunnelling.", "Tunnelling isn't calculated again for the mean values without four-phonon scattering and with one isotope of each element, but is held at 0.29 W/(m K).", "By the fitted force constants, the lowest optical mode at Γ is 44 cm⁻¹, moving the atoms mostly along a, with 83% of its kinetic energy on Pb; and the lowest mode of the waves that double the cell, at q = (0, 1/2, 0), is 34 cm⁻¹, with 67% of its kinetic energy on Pb and 15% on U. Under 40 cm⁻¹ the fit can be off by tens of cm⁻¹, and can hide a weak instability. A mode can be low because its atoms are heavy, so these shares needn't show which atom is held most loosely.", "A separate calculation of its harmonic spectrum, by frozen waves, found no imaginary mode at its own wavevectors."]}, "run_times": {"this_property": ["Drawing of randomly displaced supercells: 2 s on 4 vCPUs (AMD EPYC).", "r²SCAN single point, 74 runs: from 8 s (72 atoms, 4 k-points) to 50 s (120 atoms, 2×2×2 k-mesh) on 16 vCPUs (AMD EPYC), summing to 28 min.", "r²SCAN DFPT permittivity and Born charges with their ground state (24 atoms, 48 k-points, 192-point k-mesh for the field's response in a reduced basis): 6.6 min on 16 vCPUs (AMD EPYC).", "phono3py and FourPhonon, phonon Boltzmann transport with three-phonon scattering and randomly sampled four-phonon processes, after a fit of force constants to given forces (24 atoms, 315 three-phonon q-points): 16 min on 16 vCPUs (AMD EPYC).", "Together these used 13 vCPU-hours."]}}